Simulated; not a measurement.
{"formula": "Y4Te2SeS4", "space_group": "C2/m", "property": "band gap", "method": {"name": "HSE06, without phonons or spin–orbit coupling, but for the values that name the coupling", "program": "dft", "known_error": "In our tests on 150 semiconductors to which it gave 1 to 4 eV, HSE06 missed the measured gap by 0.3 eV on average, and was up to about 1 eV too narrow in ionic ones."}, "notes": ["HSE06's band edges were sought on its k-mesh, at points where the ground state's bands lie at or near their edges, and where its own levels pointed to a narrower gap. So a place that symmetry doesn't fix is usually taken from those bands, and is only rough.", "The change that spin–orbit coupling makes to the gap is from HSE06 made self-consistent with it.", "In our tests on 16 gaps under 4 eV, HSE06 with the coupling was 0.2 eV narrower than measured on average, and it can be 1 eV narrower in an ionic crystal.", "Coordinates of k are in the reciprocal axes of the conventional cell."], "values": {"band_gap_eV": 2.18, "gap_type": "indirect", "valence_top_at": "near k = (0.41, 0, −0.43)", "conduction_bottom_at": "zone-boundary point k = (0, 0, 0.5)", "least_direct_gap_eV": 2.38, "least_direct_gap_at": "near k = (0.23, 0, −0.33)", "band_gap_with_spin_orbit_eV": 2.1, "least_direct_gap_with_spin_orbit_eV": 2.26}, "structure": {"cell": {"a": 6.665, "b": 13.548, "c": 6.665, "beta": 104.45}, "sites": [["Y", "8j", 0.2492, 0.3429, 0.7493], ["Te", "4i", 0.3673, 0, 0.6321], ["Se", "2a", 0, 0, 0], ["S", "4g", 0, 0.2868, 0], ["S", "4h", 0, 0.2128, 0.5]], "relaxed_in": "r²SCAN+rVV10", "starting_structure": "a calculated one, made by putting other elements into a structure from the Materials Project or the Crystallography Open Database and relaxing it with the learned potential PET-OMat"}, "ground_state": {"method": "r²SCAN+rVV10", "program": "dft", "energy_above_hull_meV_per_atom": 11, "band_gap_eV": 1.66, "band_gap_with_spin_orbit_eV": 1.59, "magnetic_order": "none"}, "run_times": {"this_property": ["HSE06 single point with band energies, 2 runs (11 atoms): 17 s (18 k-points, bands at 2 k-points) and 29 s (36 k-points, bands at 8 k-points) on 16 vCPUs (AMD EPYC).", "HSE06+SOC single point with band energies (11 atoms, 18 k-points, bands at 2 k-points): 1.8 min on 16 vCPUs (AMD EPYC).", "Together these used 41 vCPU-minutes."]}}